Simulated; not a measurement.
{"formula": "Ba3Pd2Bi7", "space_group": "Cmmm", "property": "orbital make-up of the electronic states", "method": {"name": "r²SCAN+rVV10, with Löwdin's projections of the states", "program": "our DFT code", "known_error": "In our tests on 61 crystals, our DFT code and VASP agreed within 0.05 eV on a centre and 1 point on a share nine times in ten, but another choice of orbitals often changes a share by 10 to 60% of itself, and typically moves a centre by 0.1 eV, or by 0.3 for an early metal's d and 0.7 for a metal's p."}, "notes": ["Our DFT code projects the states on free atoms' orbitals, made orthogonal by Löwdin's method, and our own script averages over energy, so counts and shares are approximate.", "A shell's centre is the mean energy of the middle 80% of its filled states, over all its element's atoms, and its marks are the means around their 10% and 90% points. Its count includes its share of the bonds, so a formally empty shell has one too.", "Energies are from the Fermi level, and states are counted down to −12 eV, or −17 for Ba 5p, Bi 6s and Bi 6p. A shell may have gaps between its marks, so its centre is a mean and needn't be a level. Weight in a distant band can pull a mark far out, and the centre too.", "Densities of states are of both spins, and are converged to about 5%, except beside narrow peaks and in dips. Those at the Fermi level are averaged over about 0.1 eV, so beside a steep edge they take in its tail.", "The rest of the states lies in shells that aren't named, such as most elements' outer s, or in no orbital, as between the atoms. Most metals' empty p shells aren't projected on, so their neighbours' counts and shares take in part of that weight.", "The empty d shell of Ba is projected on for the shares, and not for the counts.", "The d shell of Ba is wide enough to take in part of the neighbours' states, so its weight at the Fermi level can be too high.", "These states are calculated without spin–orbit coupling, which would split Ba 5p and Bi 6p."], "structure": {"cell": {"a": 5.113, "b": 29.48, "c": 5.028}, "sites": [["Ba", "2a", 0, 0, 0], ["Ba", "4j", 0, 0.3167, 0.5], ["Pd", "4i", 0, 0.1269, 0], ["Bi", "2c", 0.5, 0, 0.5], ["Bi", "4i", 0, 0.2208, 0], ["Bi", "4i", 0, 0.4121, 0], ["Bi", "4j", 0, 0.0865, 0.5]], "relaxed_in": "r²SCAN+rVV10", "starting_structure": "a calculated one from the Alexandria database"}, "values": {"filled_shells": {"Ba 5p": {"electrons_per_atom": 6.0, "centre_eV": -14.06, "lower_mark_eV": -14.2, "upper_mark_eV": -13.3}, "Pd 4d": {"electrons_per_atom": 9.4, "centre_eV": -3.26, "lower_mark_eV": -4.3, "upper_mark_eV": -1.8}, "Bi 6s": {"electrons_per_atom": 1.9, "centre_eV": -10.98, "lower_mark_eV": -12.3, "upper_mark_eV": -7.0}, "Bi 6p": {"electrons_per_atom": 3.6, "centre_eV": -2.62, "lower_mark_eV": -5.5, "upper_mark_eV": -0.6}}, "states_at_the_fermi_level_per_eV_per_atom": 0.57, "mean_states_per_eV_per_atom_in_ranges_from_the_fermi_level": {"−1.5 to 0 eV": 0.5, "−0.3 to 0 eV": 0.53, "0 to 0.3 eV": 0.49, "0 to 1.5 eV": 0.5}, "shares_at_the_fermi_level_percent": {"Bi 6p": 62, "Ba 5d": 16, "Pd 4d": 11, "Bi 6s": 5, "the rest": 5}, "states_at_the_fermi_level_per_eV_per_atom_of_its_element": {"Ba 5d": 0.38, "Pd 4d": 0.37, "Bi 6s": 0.053, "Bi 6p": 0.61}}, "ground_state": {"method": "r²SCAN+rVV10", "program": "our DFT code", "energy_above_hull_meV_per_atom": 42, "magnetic_order": "none"}, "notes_on_the_results": {"notes": ["Within 1.5 eV of the Fermi level the density of states, per eV and atom and averaged over about 0.1 eV, is highest (0.72) at the lower end of that range. Within 1.5 eV of the Fermi level it is lowest (0.33) at −0.65 eV."]}, "run_times": {"this_property": ["Our DFT code, r²SCAN+rVV10 single point with density of states, 2 runs (12 atoms, 7×7×7 k-mesh, 13×13×13 k-mesh for the density of states): 92 s to 1.7 min each on 16 vCPUs (AMD EPYC).", "Of these, the runs added for the analysis of the shells (methods run: r²SCAN+rVV10) used 27 vCPU-minutes.", "Of these, the runs added for the analysis of the Fermi level (methods run: r²SCAN+rVV10) used 25 vCPU-minutes.", "A calculation may also rest on runs that weren't added for it."]}}